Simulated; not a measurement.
{"material": "amorphous SiO₂/largely crystalline HfO₂ with an oxide layer of 75% V and 25% Lu", "family": "dipole layers between amorphous silica and largely crystalline hafnia", "design": {"dopant": "Lu", "codopant": "V", "share": 75}, "added_cations_1e14_per_cm2": {"Lu": 1.81, "V": 5.44}, "method": "Learned potentials made this structure. NEP89 quenched the two films, and PET-MAD relaxed them, and then, with every mass set to 25 u, melted the middle of the stack at 5000 K, held it at 3200 K for 4.5 ps, cooled it to 1400 K in 9 ps and then to 100 K, and relaxed it. r²SCAN at 500 eV (PAW, Γ point, dipole correction) then relaxed it for up to 12 steps, towards 0.12 eV/Å. Atoms tagged 0 stayed where the potentials put them, and those tagged 2 moved as one body. The undoped stacks' and crystalline oxides' values were calculated beforehand in the DFT code, with the same PAW files. A threshold shift is the vacuum step of a blank, which is the same stack with a layer of HfO₂, less this stack's.", "check_against_measurements": "This method missed its check: for six elements, differences between mean shifts were 0.32 V off, where 0.25 was allowed and predicting no change gives 0.44. That supports a large change's direction, and not its size. The other quantities are unchecked. No measured shift was compared for Lu. No measured shift was compared for V.", "limits": "There is no silicon channel, gate metal or fixed charge, and the layer was put at the interface by hand. The potentials have no explicit long-range electrostatics. PET-MAD's energies favour large dipoles more than r²SCAN's do, so it probably exaggerates differences between layers. The slab's free faces can set its gap. The melt's height is fixed by an assumed volume for each oxide, which the added thickness mostly repeats.", "note": "This is one small glass. Its step scatters from glass to glass by 0.6 to 1.2 V, depending on the layer, so only the mean of many is a prediction. A state's shares are as the DFT code divides it among the atoms, and another division would give other shares.", "zero_of_the_shifts": "The blank only adds HfO₂ to HfO₂, which should shift nothing, yet its vacuum step lies 0.26 ± 0.05 V from that of the stack with no layer, for an unknown cause. So the zero of these shifts is unsure by about that much, and those from the blank were mostly more negative than the measured ones. This layer's mean shift is negative from the blank and positive from the stack with no layer, so the calculation doesn't show which way it moves a threshold.", "threshold_shift_of_all_cells_V": {"mean": -0.112, "standard_error": 0.066, "cells": 127, "mean_from_the_stack_with_no_layer": 0.15}, "r2SCAN": {"vacuum_step_hafnia_less_silica_eV": -1.241, "slab_gap_eV": 2.289, "highest_filled_state_shares": {"Si": 0.03, "O": 0.94, "Hf": 0.01, "V": 0.02, "Lu": 0.0}, "lowest_empty_state_shares": {"Si": 0.0, "O": 0.22, "Hf": 0.03, "V": 0.75, "Lu": 0.0}, "threshold_shift_V": -0.734, "largest_force_left_eV_per_angstrom": 0.08, "dopants": {"Lu": {"effective_coordination_number": 5.27, "oxygen_bond_angstrom": 2.247, "share_of_its_oxygens_on_Si": 0.64, "share_of_its_oxygens_on_Hf": 0.45}, "V": {"effective_coordination_number": 4.16, "oxygen_bond_angstrom": 1.743, "share_of_its_oxygens_on_Si": 0.28, "share_of_its_oxygens_on_Hf": 0.56}}, "Si_O_Si_bridges": 42, "oxygens_on_one_Si": 12, "O_O_bonds": 0}, "structure_from_the_learned_potentials": {"cell_angstrom": [10.5, 10.5, 30.0], "elements": "Si Si O O O Si O Si Si O O Si O O Si O O O O O O Si O O Si Si Si Si O O O Si O O O O Si O Si O O O O O Si O O O Si O O Si O Si O O Si O O O Si O Si O O O O O Si O Si O O O O Hf O Hf O Hf O O Hf O Hf Hf O O Hf O O O Hf O Hf O Hf O O O Hf O Hf O Hf Hf O Hf O O O O O O O O O O O O Hf O O O O Hf Hf O O Hf O O O Hf Hf Hf O Hf O O Hf O O O O V O Lu V O O O O O O O O O O V O V O O O Lu O V V O", "tags": "01101100010001111011011010111101100111011111110010010011101000001100010021211111222212222112121221111122111221211121212122121212122221222111221111111111111111111111111111", "positions_angstrom": [[5.265, 9.789, 6.346], [7.58, 5.748, 9.445], [2.712, 4.828, 13.279], [4.364, 3.748, 6.75], [8.699, 5.214, 10.541], [1.684, 5.815, 12.464], [2.082, 4.79, 7.401], [4.171, 7.804, 8.359], [0.012, 1.104, 7.072], [3.265, 9.58, 12.06], [4.382, 6.175, 8.078], [0.307, 8.926, 6.081], [2.952, 1.602, 7.555], [4.944, 2.3, 13.559], [8.718, 9.31, 11.215], [1.976, 2.452, 17.622], [7.03, 6.933, 13.186], [5.263, 8.869, 7.723], [9.82, 2.898, 11.24], [8.798, 0.414, 10.967], [6.665, 4.502, 8.871], [3.566, 8.114, 11.449], [1.78, 2.928, 9.303], [0.81, 10.486, 6.184], [10.419, 10.282, 13.42], [8.231, 9.89, 6.318], [10.21, 5.457, 14.579], [6.46, 7.485, 11.802], [0.851, 4.848, 11.406], [1.004, 0.318, 12.268], [0.596, 0.721, 8.57], [8.442, 1.946, 11.232], [7.593, 2.612, 19.261], [3.448, 6.298, 5.71], [4.139, 8.991, 5.419], [7.174, 8.918, 11.497], [2.523, 0.45, 11.612], [7.694, 2.403, 9.884], [2.056, 1.378, 8.888], [2.358, 7.065, 11.727], [9.256, 8.418, 9.934], [9.745, 1.306, 13.656], [6.634, 6.675, 10.38], [4.435, 0.792, 15.597], [10.076, 4.375, 10.485], [2.835, 1.947, 12.024], [1.498, 8.148, 5.29], [10.365, 4.466, 8.877], [5.974, 3.076, 12.595], [6.758, 9.815, 5.659], [2.825, 8.132, 7.5], [6.28, 3.144, 9.666], [8.307, 6.558, 8.17], [2.994, 7.885, 5.893], [3.877, 8.148, 9.875], [2.664, 0.396, 9.986], [3.861, 2.084, 14.784], [8.932, 0.849, 6.709], [9.565, 9.15, 12.605], [9.318, 9.075, 5.392], [3.603, 5.219, 6.97], [0.397, 2.699, 6.962], [4.455, 2.186, 7.357], [5.073, 0.924, 6.52], [5.476, 3.143, 11.058], [0.61, 6.317, 13.54], [5.297, 2.321, 8.756], [10.45, 8.149, 7.499], [1.056, 3.74, 8.071], [4.892, 7.59, 12.146], [9.045, 8.014, 8.329], [8.076, 9.159, 7.751], [2.136, 5.653, 24.65], [0.482, 9.832, 14.83], [9.131, 5.653, 24.647], [8.85, 8.523, 19.553], [7.435, 10.054, 19.195], [3.706, 5.707, 20.562], [0.352, 8.991, 19.659], [5.59, 8.871, 19.126], [9.124, 2.844, 24.706], [2.13, 0.403, 24.656], [0.382, 1.695, 24.284], [0.386, 0.441, 22.701], [9.576, 2.513, 18.501], [9.138, 9.532, 23.187], [9.136, 0.404, 24.658], [0.382, 3.167, 22.898], [3.883, 6.943, 24.283], [10.434, 6.218, 16.0], [9.296, 6.979, 20.769], [5.633, 8.093, 24.71], [7.612, 5.704, 20.533], [5.629, 0.402, 24.643], [2.266, 8.398, 19.376], [7.391, 0.436, 22.7], [2.134, 4.28, 23.179], [5.68, 1.828, 20.804], [1.977, 1.776, 20.429], [0.196, 0.792, 18.558], [8.688, 2.444, 15.088], [3.731, 9.838, 18.991], [9.129, 4.278, 23.181], [7.369, 5.689, 22.7], [0.365, 5.54, 20.497], [3.872, 0.644, 20.586], [5.908, 1.806, 17.573], [5.626, 4.283, 23.183], [2.136, 2.845, 24.707], [9.138, 4.491, 21.09], [2.133, 8.095, 24.709], [1.572, 8.719, 17.263], [2.263, 9.76, 21.046], [5.876, 9.523, 17.177], [7.388, 8.413, 22.898], [9.04, 9.847, 21.118], [5.628, 5.651, 24.661], [5.469, 9.737, 20.976], [3.871, 0.434, 22.695], [2.036, 6.914, 20.749], [5.634, 9.524, 23.18], [5.626, 2.843, 24.707], [2.104, 4.457, 21.072], [3.884, 8.41, 22.89], [0.495, 3.848, 19.154], [3.878, 1.694, 24.276], [0.409, 0.353, 20.531], [3.88, 3.157, 22.882], [5.68, 4.739, 20.852], [7.382, 6.942, 24.285], [0.386, 8.413, 22.888], [0.388, 5.69, 22.696], [7.376, 3.163, 22.888], [7.56, 0.963, 20.634], [0.386, 6.947, 24.278], [2.135, 9.531, 23.181], [3.888, 5.686, 22.699], [5.572, 3.131, 19.188], [7.316, 0.933, 15.463], [4.183, 7.319, 19.395], [7.379, 1.697, 24.279], [9.138, 8.093, 24.71], [9.408, 8.211, 17.565], [2.265, 1.739, 14.686], [0.846, 6.605, 18.591], [5.963, 0.581, 16.466], [3.914, 3.507, 15.602], [1.126, 0.52, 16.472], [6.94, 5.464, 14.271], [8.623, 3.684, 16.93], [3.911, 2.012, 19.099], [3.589, 4.369, 19.026], [6.971, 7.487, 19.74], [8.702, 5.564, 14.081], [6.167, 4.66, 12.843], [7.118, 3.811, 14.899], [2.719, 5.955, 15.883], [6.204, 4.788, 18.139], [9.862, 1.701, 16.496], [2.304, 3.035, 19.107], [7.391, 6.206, 16.151], [3.652, 5.113, 14.91], [10.428, 3.832, 14.504], [9.436, 1.765, 20.526], [7.473, 2.306, 12.527], [1.104, 2.577, 13.04], [8.63, 5.661, 18.686], [0.358, 7.448, 17.199], [7.688, 5.108, 17.362], [5.153, 5.907, 14.869]]}, "structure_after_r2SCAN": {"cell_angstrom": [10.5, 10.5, 30.0], "elements": "Si Si O O O Si O Si Si O O Si O O Si O O O O O O Si O O Si Si Si Si O O O Si O O O O Si O Si O O O O O Si O O O Si O O Si O Si O O Si O O O Si O Si O O O O O Si O Si O O O O Hf O Hf O Hf O O Hf O Hf Hf O O Hf O O O Hf O Hf O Hf O O O Hf O Hf O Hf Hf O Hf O O O O O O O O O O O O Hf O O O O Hf Hf O O Hf O O O Hf Hf Hf O Hf O O Hf O O O O V O Lu V O O O O O O O O O O V O V O O O Lu O V V O", "tags": "01101100010001111011011010111101100111011111110010010011101000001100010021211111222212222112121221111122111221211121212122121212122221222111221111111111111111111111111111", "positions_angstrom": [[5.265, 9.789, 6.346], [7.611, 5.731, 9.444], [2.97, 4.853, 13.156], [4.364, 3.748, 6.75], [8.734, 5.2, 10.547], [1.864, 5.799, 12.4], [2.082, 4.79, 7.401], [4.171, 7.804, 8.359], [0.012, 1.104, 7.072], [3.468, 9.601, 12.028], [4.382, 6.175, 8.078], [0.307, 8.926, 6.081], [2.952, 1.602, 7.555], [5.156, 2.225, 13.519], [8.813, 9.302, 11.188], [2.398, 2.311, 17.487], [7.188, 6.898, 13.15], [5.263, 8.869, 7.723], [9.914, 2.885, 11.176], [8.92, 0.391, 10.878], [6.665, 4.502, 8.871], [3.705, 8.114, 11.451], [1.785, 2.926, 9.305], [0.81, 10.486, 6.184], [10.628, 10.225, 13.329], [8.231, 9.89, 6.318], [10.426, 5.386, 14.498], [6.575, 7.48, 11.802], [0.936, 4.866, 11.376], [1.184, 0.282, 12.164], [0.596, 0.721, 8.57], [8.551, 1.921, 11.125], [8.022, 2.43, 19.152], [3.448, 6.298, 5.71], [4.139, 8.991, 5.419], [7.272, 8.926, 11.512], [2.703, 0.433, 11.533], [7.765, 2.376, 9.794], [2.056, 1.378, 8.888], [2.472, 7.089, 11.672], [9.306, 8.385, 9.918], [9.972, 1.241, 13.582], [6.695, 6.683, 10.375], [4.656, 0.768, 15.588], [10.13, 4.39, 10.49], [3.024, 1.93, 11.926], [1.498, 8.148, 5.29], [10.365, 4.466, 8.877], [6.156, 3.031, 12.553], [6.758, 9.815, 5.659], [2.825, 8.132, 7.5], [6.337, 3.115, 9.629], [8.307, 6.558, 8.17], [2.994, 7.885, 5.893], [3.982, 8.159, 9.877], [2.736, 0.363, 9.911], [4.079, 2.042, 14.74], [8.932, 0.849, 6.709], [9.715, 9.132, 12.534], [9.318, 9.075, 5.392], [3.603, 5.219, 6.97], [0.397, 2.699, 6.962], [4.455, 2.186, 7.357], [5.073, 0.924, 6.52], [5.596, 3.127, 11.046], [0.857, 6.29, 13.535], [5.297, 2.321, 8.756], [10.45, 8.149, 7.499], [1.056, 3.74, 8.071], [5.01, 7.568, 12.17], [9.045, 8.014, 8.329], [8.076, 9.159, 7.751], [2.593, 5.459, 24.505], [0.764, 9.734, 14.692], [9.589, 5.459, 24.502], [9.295, 8.339, 19.416], [7.878, 9.857, 19.035], [4.157, 5.527, 20.409], [0.798, 8.822, 19.519], [6.033, 8.684, 18.974], [9.582, 2.649, 24.561], [2.588, 0.208, 24.511], [0.84, 1.5, 24.139], [0.844, 0.247, 22.556], [9.994, 2.359, 18.39], [9.595, 9.338, 23.042], [9.594, 0.21, 24.513], [0.839, 2.973, 22.753], [4.341, 6.748, 24.138], [10.698, 5.997, 15.972], [9.745, 6.795, 20.63], [6.09, 7.898, 24.565], [8.057, 5.53, 20.402], [6.086, 0.208, 24.498], [2.707, 8.216, 19.233], [7.848, 0.241, 22.555], [2.592, 4.086, 23.034], [6.12, 1.619, 20.672], [2.419, 1.586, 20.298], [0.642, 0.649, 18.428], [8.963, 2.331, 15.047], [4.177, 9.662, 18.853], [9.586, 4.084, 23.036], [7.827, 5.495, 22.555], [0.815, 5.36, 20.366], [4.31, 0.459, 20.445], [6.336, 1.639, 17.467], [6.084, 4.088, 23.038], [2.593, 2.651, 24.562], [9.585, 4.312, 20.94], [2.591, 7.901, 24.563], [1.999, 8.547, 17.109], [2.713, 9.565, 20.904], [6.246, 9.402, 17.014], [7.845, 8.219, 22.753], [9.48, 9.657, 20.973], [6.086, 5.456, 24.516], [5.927, 9.536, 20.825], [4.329, 0.239, 22.55], [2.488, 6.726, 20.602], [6.091, 9.33, 23.034], [6.083, 2.649, 24.562], [2.564, 4.259, 20.923], [4.342, 8.215, 22.745], [0.926, 3.683, 19.03], [4.336, 1.499, 24.131], [0.852, 0.176, 20.388], [4.338, 2.963, 22.737], [6.12, 4.546, 20.718], [7.84, 6.748, 24.139], [0.844, 8.219, 22.743], [0.845, 5.496, 22.55], [7.833, 2.969, 22.743], [7.996, 0.754, 20.488], [0.844, 6.752, 24.133], [2.592, 9.337, 23.036], [4.345, 5.492, 22.554], [6.016, 2.95, 19.084], [7.562, 0.834, 15.264], [4.628, 7.137, 19.251], [7.836, 1.502, 24.134], [9.596, 7.898, 24.565], [9.854, 8.055, 17.432], [2.493, 1.685, 14.594], [1.275, 6.436, 18.462], [6.256, 0.457, 16.316], [4.111, 3.497, 15.494], [1.482, 0.381, 16.335], [7.204, 5.432, 14.239], [9.006, 3.539, 16.844], [4.342, 1.856, 18.982], [3.998, 4.213, 18.861], [7.41, 7.31, 19.619], [8.951, 5.597, 13.937], [6.371, 4.6, 12.847], [7.461, 3.793, 14.878], [2.942, 5.963, 15.755], [6.61, 4.614, 18.021], [10.192, 1.538, 16.387], [2.739, 2.869, 18.977], [7.699, 6.153, 16.076], [3.899, 5.112, 14.806], [10.621, 3.766, 14.378], [9.872, 1.575, 20.396], [7.626, 2.243, 12.444], [1.282, 2.517, 12.954], [9.019, 5.504, 18.536], [0.791, 7.269, 17.063], [8.059, 4.984, 17.216], [5.417, 5.86, 14.87]]}, "run_times": ["melt and quench of 2 cells with the learned potential PET-MAD, 64 runs (170 atoms): 2,165 to 5,495 s each on 4 vCPUs (AMD EPYC, Intel Xeon).", "r²SCAN relaxation, 128 runs (170 atoms): 115 to 897 s each on 16 vCPUs (AMD EPYC, Intel Xeon).", "HSE06 single point, 4 runs (170 atoms): 672 to 1,406 s each on 16 vCPUs (AMD EPYC, Intel Xeon)."]}